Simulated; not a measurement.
{"formula": "SrB12Cl12", "space_group": "P31c", "property": "electric field gradients and quadrupole couplings", "method": {"name": "r²SCAN", "program": "dft", "known_error": "In our tests on 74 crystals, 83 quadrupole couplings of various elements lay typically 10% from the measured ones, and within 25% four times in five, though small ones can be far off."}, "notes": ["The gradients are for atoms at rest. Vzz is the tensor's principal value of largest size. A coupling is the size of eQVzz/h, for the isotope's tabulated quadrupole moment Q (Stone, IAEA, INDC(NDS)-0833, 2021). A site's number counts its element's sites in the structure's order.", "The remaining notes are on the crystal's structure and ground state.", "The gap in r²SCAN is typically 20 to 30% too narrow, by our tests."], "structure": {"cell": {"a": 9.055, "c": 14.772}, "sites": [["Sr", "2b", "1/3", "2/3", 0.0017], ["B", "6c", 0.1257, 0.5256, 0.3441], ["B", "6c", 0.1905, 0.7326, 0.387], ["B", "6c", 0.2053, 0.5786, 0.4558], ["B", "6c", 0.2467, 0.7087, 0.2744], ["Cl", "6c", 0.038, 0.7956, 0.4131], ["Cl", "6c", 0.0638, 0.4778, 0.5493], ["Cl", "6c", 0.0962, 0.4729, 0.8248], ["Cl", "6c", 0.1619, 0.756, 0.1758]], "relaxed_in": "r²SCAN", "starting_structure": "a guess, made by putting other elements into another crystal's structure, and relaxing or resizing it with learned potentials"}, "values": {"sites": {"Sr": {"Vzz_1e21_V_per_m2": -1.39, "asymmetry": 0.0, "isotope": "87Sr", "quadrupole_coupling_size_MHz": 10.2, "highest_NQR_line_MHz": 1.71}, "B1": {"Vzz_1e21_V_per_m2": 0.84, "asymmetry": 0.17, "isotope": "11B", "quadrupole_coupling_size_MHz": 0.828, "highest_NQR_line_MHz": 0.416}, "B2": {"Vzz_1e21_V_per_m2": 0.55, "asymmetry": 0.23, "isotope": "11B", "quadrupole_coupling_size_MHz": 0.542, "highest_NQR_line_MHz": 0.273}, "B3": {"Vzz_1e21_V_per_m2": 0.83, "asymmetry": 0.07, "isotope": "11B", "quadrupole_coupling_size_MHz": 0.819, "highest_NQR_line_MHz": 0.41}, "B4": {"Vzz_1e21_V_per_m2": 0.83, "asymmetry": 0.06, "isotope": "11B", "quadrupole_coupling_size_MHz": 0.814, "highest_NQR_line_MHz": 0.407}, "Cl1": {"Vzz_1e21_V_per_m2": 24.4, "asymmetry": 0.11, "Vzz_axis": "towards a neighbouring B", "isotope": "35Cl", "quadrupole_coupling_size_MHz": 48.2, "highest_NQR_line_MHz": 24.1}, "Cl2": {"Vzz_1e21_V_per_m2": 23.0, "asymmetry": 0.25, "Vzz_axis": "towards a neighbouring B", "isotope": "35Cl", "quadrupole_coupling_size_MHz": 45.4, "highest_NQR_line_MHz": 23.0}, "Cl3": {"Vzz_1e21_V_per_m2": 23.3, "asymmetry": 0.23, "Vzz_axis": "towards a neighbouring B", "isotope": "35Cl", "quadrupole_coupling_size_MHz": 46.0, "highest_NQR_line_MHz": 23.2}, "Cl4": {"Vzz_1e21_V_per_m2": 23.4, "asymmetry": 0.25, "Vzz_axis": "towards a neighbouring B", "isotope": "35Cl", "quadrupole_coupling_size_MHz": 46.2, "highest_NQR_line_MHz": 23.4}}}, "ground_state": {"method": "r²SCAN", "program": "dft", "energy_above_hull_meV_per_atom": 0, "magnetic_order": "none"}, "notes_on_the_results": {"notes": ["By Löwdin's projections, Cl1's p orbital along the axis of Vzz holds 1.44 electrons, and the two across it 1.91 each on average; Cl3's p orbital along the axis of Vzz holds 1.44 electrons, and the two across it 1.90 each on average; Cl4's p orbital along the axis of Vzz holds 1.45 electrons, and the two across it 1.90 each on average. These counts move charge from anions to cations, so they compare only between sites with like neighbours, and to about 0.03 electron. In our tests such counts followed large changes of a gradient, but not always those of about 10%."]}, "run_times": {"this_property": ["r²SCAN single point with electric field gradients (50 atoms, 48 k-points): 24 s on 16 vCPUs (Intel Xeon).", "r²SCAN single point (50 atoms, 48 k-points): 16 s on 16 vCPUs (AMD EPYC).", "Together these used 11 vCPU-minutes."]}}